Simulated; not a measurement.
{"series": "The ions of Zr(SH)ₙ, in the gas", "what_changes": "the number of SH ligands, n", "about": "These values are gathered from the members' own records, and the series may have further members that aren't given here. A pair of members is compared in the methods that have both. The methods disagree on it if two put it in opposite orders, each by more than any stated margin, and it's otherwise too close to tell if one is within that margin. Signs are counted likewise. A percentage is null where the mean size is within the margin. Agreement between methods doesn't show that they're right.", "quantities": [{"quantity": "the vertical ionisation energy, in eV", "methods_and_checks": ["Single points in PySCF, in a triple-zeta basis with diffuse functions (quadruple zeta for CCSD(T)), on ωB97X-D3(BJ) structures, with a shared spin–orbit shift and, unless the value is vertical, zero-point energy. A member may never have been made. The check that follows covers only the members that are marked as within it. On 24 measured vertical ionisation energies of transition metals' compounds (d⁰ and d¹⁰ halides and oxides, metallocenes and two carbonyls), ωB97M-V is off by a mean of 0.22 eV (2.3%), which passes the limit of 5% that was set beforehand, as do its trends."], "members": [{"member": "Zr(SH)", "note": "The doublet of Zr(SH) lies too close to its quartet to be sure of its spin.", "ωB97M-V": 6.41, "PBE0-D3(BJ)": 6.55, "r²SCAN-D4": 6.58, "B2GP-PLYP-D3(BJ)": 6.37, "CCSD(T)": 6.41}, {"member": "Zr(SH)2", "note": "The singlet of Zr(SH)2 lies too close to its triplet to be sure of its spin.", "ωB97M-V": 6.97, "PBE0-D3(BJ)": 7.07, "r²SCAN-D4": 7.09, "B2GP-PLYP-D3(BJ)": 7.04, "CCSD(T)": 7.11}, {"member": "Zr(SH)3", "ωB97M-V": 7.37, "PBE0-D3(BJ)": 7.33, "r²SCAN-D4": 7.3, "B2GP-PLYP-D3(BJ)": 7.27, "CCSD(T)": 7.35}, {"member": "Zr(SH)4", "ωB97M-V": 9.92, "PBE0-D3(BJ)": 9.47, "r²SCAN-D4": 9.23, "B2GP-PLYP-D3(BJ)": 9.72, "CCSD(T)": 9.89}], "agreement": {"margin": 0.05, "all methods": {"on_each_member's_sign": {"agree": 4, "disagree": 0}, "on_each_pair's_order": {"agree": 6, "disagree": 0}}, "PBE0-D3(BJ) against ωB97M-V": {"on_each_member's_sign": {"agree": 4, "disagree": 0}, "on_each_pair's_order": {"agree": 6, "disagree": 0}, "mean_difference": -0.0625, "mean_absolute_difference_as_percent_of_the_mean_size": 2.4, "mean_absolute_difference_in_changes_between_members_as_percent_of_their_mean_size": 17.5}, "r²SCAN-D4 against ωB97M-V": {"on_each_member's_sign": {"agree": 4, "disagree": 0}, "on_each_pair's_order": {"agree": 6, "disagree": 0}, "mean_difference": -0.117, "mean_absolute_difference_as_percent_of_the_mean_size": 3.4, "mean_absolute_difference_in_changes_between_members_as_percent_of_their_mean_size": 25.3}, "B2GP-PLYP-D3(BJ) against ωB97M-V": {"on_each_member's_sign": {"agree": 4, "disagree": 0}, "on_each_pair's_order": {"agree": 6, "disagree": 0}, "mean_difference": -0.0675, "mean_absolute_difference_as_percent_of_the_mean_size": 1.3, "mean_absolute_difference_in_changes_between_members_as_percent_of_their_mean_size": 8.0}, "CCSD(T) against ωB97M-V": {"on_each_member's_sign": {"agree": 4, "disagree": 0}, "on_each_pair's_order": {"agree": 6, "disagree": 0}, "mean_difference": 0.0225, "mean_absolute_difference_as_percent_of_the_mean_size": 0.6, "mean_absolute_difference_in_changes_between_members_as_percent_of_their_mean_size": 4.8}}}, {"quantity": "the adiabatic ionisation energy, in eV", "methods_and_checks": ["Single points in PySCF, in a triple-zeta basis with diffuse functions (quadruple zeta for CCSD(T)), on ωB97X-D3(BJ) structures, with a shared spin–orbit shift and, unless the value is vertical, zero-point energy. A member may never have been made. Each ion has the lowest form that any start reached. Other isomers weren't searched for, and may lie lower. The check that follows covers only the members that are marked as within it. On 23 measured adiabatic ionisation energies of transition metals' compounds (small oxides, carbonyls, Cp compounds and three monofluorides), ωB97M-V is off by a mean of 0.22 eV (2.9%), which passes the limit of 5% that was set beforehand, as do its trends."], "members": [{"member": "Zr(SH)", "note": "The doublet of Zr(SH) lies too close to its quartet to be sure of its spin.", "ωB97M-V": 6.3, "PBE0-D3(BJ)": 6.44, "r²SCAN-D4": 6.47, "B2GP-PLYP-D3(BJ)": 6.28, "CCSD(T)": 6.31}, {"member": "Zr(SH)2", "note": "The singlet of Zr(SH)2 lies too close to its triplet to be sure of its spin.", "ωB97M-V": 6.79, "PBE0-D3(BJ)": 6.8, "r²SCAN-D4": 6.79, "B2GP-PLYP-D3(BJ)": 6.75, "CCSD(T)": 6.8}, {"member": "Zr(SH)3", "ωB97M-V": 7.05, "PBE0-D3(BJ)": 6.96, "r²SCAN-D4": 6.93, "B2GP-PLYP-D3(BJ)": 6.91, "CCSD(T)": 7.02}, {"member": "Zr(SH)4", "ωB97M-V": 9.12, "PBE0-D3(BJ)": 8.89, "r²SCAN-D4": 8.86, "B2GP-PLYP-D3(BJ)": 9.03, "CCSD(T)": 9.17}], "agreement": {"margin": 0.05, "all methods": {"on_each_member's_sign": {"agree": 4, "disagree": 0}, "on_each_pair's_order": {"agree": 6, "disagree": 0}}, "PBE0-D3(BJ) against ωB97M-V": {"on_each_member's_sign": {"agree": 4, "disagree": 0}, "on_each_pair's_order": {"agree": 6, "disagree": 0}, "mean_difference": -0.0425, "mean_absolute_difference_as_percent_of_the_mean_size": 1.6, "mean_absolute_difference_in_changes_between_members_as_percent_of_their_mean_size": 13.9}, "r²SCAN-D4 against ωB97M-V": {"on_each_member's_sign": {"agree": 4, "disagree": 0}, "on_each_pair's_order": {"agree": 6, "disagree": 0}, "mean_difference": -0.0525, "mean_absolute_difference_as_percent_of_the_mean_size": 1.9, "mean_absolute_difference_in_changes_between_members_as_percent_of_their_mean_size": 16.2}, "B2GP-PLYP-D3(BJ) against ωB97M-V": {"on_each_member's_sign": {"agree": 4, "disagree": 0}, "on_each_pair's_order": {"agree": 6, "disagree": 0}, "mean_difference": -0.0725, "mean_absolute_difference_as_percent_of_the_mean_size": 1.0, "mean_absolute_difference_in_changes_between_members_as_percent_of_their_mean_size": 4.7}, "CCSD(T) against ωB97M-V": {"on_each_member's_sign": {"agree": 4, "disagree": 0}, "on_each_pair's_order": {"agree": 6, "disagree": 0}, "mean_difference": 0.01, "mean_absolute_difference_as_percent_of_the_mean_size": 0.3, "mean_absolute_difference_in_changes_between_members_as_percent_of_their_mean_size": 2.8}}}, {"quantity": "the adiabatic electron affinity, in eV", "methods_and_checks": ["Single points in PySCF, in a triple-zeta basis with diffuse functions (quadruple zeta for CCSD(T)), on ωB97X-D3(BJ) structures, with a shared spin–orbit shift and, unless the value is vertical, zero-point energy. A member may never have been made. Each ion has the lowest form that any start reached. Other isomers weren't searched for, and may lie lower. The check that follows covers only the members that are marked as within it. On 36 measured adiabatic electron affinities of transition metals' compounds (mostly oxides and carbonyls, with only two halides), ωB97M-V is off by a mean of 0.20 eV (9.8%), which passes the limit of 12% that was set beforehand, as do its trends."], "members": [{"member": "Zr(SH)", "note": "Zr(SH)⁻ has 1 stretched or broken S–H bond (3.54 Å) and 1 new Zr–H contact at a bonding distance (1.92 Å). So this value isn't comparable with an intact ion's. In ωB97M-V the neutral is 1.02 eV lower at the anion's structure than at its own, so it has a lower form. The doublet of Zr(SH) lies too close to its quartet to be sure of its spin. Its own record has more doubts.", "ωB97M-V": 2.67, "PBE0-D3(BJ)": 2.51, "r²SCAN-D4": 2.55, "B2GP-PLYP-D3(BJ)": 2.76, "CCSD(T)": 3.01}, {"member": "Zr(SH)2", "note": "The singlet of Zr(SH)2 lies too close to its triplet to be sure of its spin.", "ωB97M-V": 1.51, "PBE0-D3(BJ)": 1.26, "r²SCAN-D4": 1.23, "B2GP-PLYP-D3(BJ)": 1.43, "CCSD(T)": 1.57}, {"member": "Zr(SH)3", "note": "Zr(SH)3⁻ has 1 stretched or broken S–H bond (3.35 Å) and 1 new Zr–H contact at a bonding distance (1.89 Å). So this value isn't comparable with an intact ion's.", "ωB97M-V": 3.29, "PBE0-D3(BJ)": 3.21, "r²SCAN-D4": 3.26, "B2GP-PLYP-D3(BJ)": 3.42, "CCSD(T)": 3.46}, {"member": "Zr(SH)4", "ωB97M-V": 1.71, "PBE0-D3(BJ)": 1.63, "r²SCAN-D4": 1.55, "B2GP-PLYP-D3(BJ)": 1.51, "CCSD(T)": 1.6}], "agreement": {"margin": 0.05, "all methods": {"on_each_member's_sign": {"agree": 4, "disagree": 0}, "on_each_pair's_order": {"agree": 5, "disagree": 0, "too_close_to_tell": 1}}, "PBE0-D3(BJ) against ωB97M-V": {"on_each_member's_sign": {"agree": 4, "disagree": 0}, "on_each_pair's_order": {"agree": 6, "disagree": 0}, "mean_difference": -0.143, "mean_absolute_difference_as_percent_of_the_mean_size": 6.2, "mean_absolute_difference_in_changes_between_members_as_percent_of_their_mean_size": 9.4}, "r²SCAN-D4 against ωB97M-V": {"on_each_member's_sign": {"agree": 4, "disagree": 0}, "on_each_pair's_order": {"agree": 6, "disagree": 0}, "mean_difference": -0.148, "mean_absolute_difference_as_percent_of_the_mean_size": 6.4, "mean_absolute_difference_in_changes_between_members_as_percent_of_their_mean_size": 12.5}, "B2GP-PLYP-D3(BJ) against ωB97M-V": {"on_each_member's_sign": {"agree": 4, "disagree": 0}, "on_each_pair's_order": {"agree": 6, "disagree": 0}, "mean_difference": -0.015, "mean_absolute_difference_as_percent_of_the_mean_size": 5.4, "mean_absolute_difference_in_changes_between_members_as_percent_of_their_mean_size": 18.4}, "CCSD(T) against ωB97M-V": {"on_each_member's_sign": {"agree": 4, "disagree": 0}, "on_each_pair's_order": {"agree": 5, "disagree": 0, "too_close_to_tell": 1}, "mean_difference": 0.115, "mean_absolute_difference_as_percent_of_the_mean_size": 7.4, "mean_absolute_difference_in_changes_between_members_as_percent_of_their_mean_size": 23.2}}}, {"quantity": "the peak of the total cross section for ionisation by electrons, in Å²", "methods_and_checks": ["The binary-encounter-Bethe (BEB) model, on PySCF's Hartree–Fock orbitals with its threshold moved to DFT's ionisation energy, or on G₀W₀'s levels from ωB97X-D3(BJ). Both have core potentials beyond Ne. On 1 measured peak cross section of a transition metal's compound, BEB on Hartree–Fock's levels is off by 0.30 Å² (2.0%), but that is too few to judge."], "members": [{"member": "Zr(SH)", "note": "The doublet of Zr(SH) lies too close to its quartet to be sure of its spin.", "BEB on Hartree–Fock's levels": 11.8, "BEB on G₀W₀'s levels": 12.2}, {"member": "Zr(SH)2", "note": "The singlet of Zr(SH)2 lies too close to its triplet to be sure of its spin.", "BEB on Hartree–Fock's levels": 13.5, "BEB on G₀W₀'s levels": 15.0}, {"member": "Zr(SH)3", "BEB on Hartree–Fock's levels": 16.3, "BEB on G₀W₀'s levels": 18.1}, {"member": "Zr(SH)4", "BEB on Hartree–Fock's levels": 19.4, "BEB on G₀W₀'s levels": 21.7}], "agreement": {"BEB on G₀W₀'s levels against BEB on Hartree–Fock's levels": {"on_each_member's_sign": {"agree": 4, "disagree": 0}, "on_each_pair's_order": {"agree": 6, "disagree": 0}, "mean_difference": 1.5, "mean_absolute_difference_as_percent_of_the_mean_size": 9.8, "mean_absolute_difference_in_changes_between_members_as_percent_of_their_mean_size": 23.4}}}, {"quantity": "the mean static electronic polarisability, in Å³", "methods_and_checks": ["ωB97M-V without its VV10 term, in PySCF, with all electrons in x2c-TZVPPall and diffuse functions. The polarisability is the electronic part alone, from the dipole in small static fields. The check that follows covers only the members that are marked as within it. On 16 measured polarisabilities (of hydrides, halides, three metallocenes and OsO4), ωB97M-V is off by a mean of 0.31 Å³ (3.6%), which passes the limit of 6% that was set beforehand, as do its trends."], "members": [{"member": "Zr(SH)", "note": "The doublet of Zr(SH) lies too close to its quartet to be sure of its spin.", "ωB97M-V": 20.1}, {"member": "Zr(SH)2", "note": "The singlet of Zr(SH)2 lies too close to its triplet to be sure of its spin.", "ωB97M-V": 17.5}, {"member": "Zr(SH)3", "ωB97M-V": 17.0}, {"member": "Zr(SH)4", "ωB97M-V": 19.7}]}]}